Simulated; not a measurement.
{"formula": "Y6AgS4", "space_group": "Cmcm", "property": "orbital make-up of the electronic states", "method": {"name": "r²SCAN, with Löwdin's projections of the states", "program": "our DFT code", "known_error": "In our tests on 61 crystals, our DFT code and VASP agreed within 0.05 eV on a centre and 1 point on a share nine times in ten, but another choice of orbitals often changes a share by 10 to 60% of itself, and typically moves a centre by 0.1 eV, or by 0.3 for an early metal's d and 0.7 for a metal's p."}, "notes": ["Our DFT code projects the states on free atoms' orbitals, made orthogonal by Löwdin's method, and our own script averages over energy, so counts and shares are approximate.", "A shell's centre is the mean energy of the middle 80% of its filled states, over all its element's atoms, and its marks are the means around their 10% and 90% points. Its count includes its share of the bonds, so a formally empty shell has one too.", "Energies are from the Fermi level, and states are counted down to −12 eV, or −17 for Y 4d and S 3p. A shell may have gaps between its marks, so its centre is a mean and needn't be a level. Weight in a distant band can pull a mark far out, and the centre too.", "Densities of states are of both spins, and are converged to about 5%, except beside narrow peaks and in dips. Those at the Fermi level are averaged over about 0.1 eV, so beside a steep edge they take in its tail.", "The rest of the states lies in shells that aren't named, such as most elements' outer s, or in no orbital, as between the atoms. Most metals' empty p shells aren't projected on, so their neighbours' counts and shares take in part of that weight.", "The d shell of Y is wide enough to take in part of the neighbours' states, so its weight in the filled states and at the Fermi level can be too high."], "values": {"filled_shells": {"Ag 4d": {"electrons_per_atom": 9.7, "centre_eV": -5.14, "lower_mark_eV": -5.4, "upper_mark_eV": -4.9}, "Y 4d": {"electrons_per_atom": 2.1, "centre_eV": -2.93, "lower_mark_eV": null, "upper_mark_eV": -0.3}, "S 3p": {"electrons_per_atom": 4.6, "centre_eV": -5.4, "lower_mark_eV": -6.4, "upper_mark_eV": -4.6}}, "states_at_the_fermi_level_per_eV_per_atom": 0.5, "mean_states_per_eV_per_atom_in_ranges_from_the_fermi_level": {"−1.5 to 0 eV": 0.53, "−0.3 to 0 eV": 0.52, "0 to 0.3 eV": 0.56, "0 to 1.5 eV": 0.6}, "shares_at_the_fermi_level_percent": {"Y 4d": 82, "S 3p": 5, "Ag 4d": 1, "the rest": 12}, "states_at_the_fermi_level_per_eV_per_atom_of_its_element": {"Ag 4d": 0.071, "Y 4d": 0.75, "S 3p": 0.069}}, "structure": {"cell": {"a": 3.915, "b": 12.893, "c": 20.224}, "sites": [["Ag", "4c", 0, 0.1607, 0.25], ["Y", "4a", 0, 0, 0], ["Y", "4c", 0, 0.8365, 0.25], ["Y", "8f", 0, 0.2732, 0.086], ["Y", "8f", 0, 0.4532, 0.6616], ["S", "8f", 0, 0.0898, 0.622], ["S", "8f", 0, 0.3612, 0.5389]], "relaxed_in": "r²SCAN", "starting_structure": "a calculated one from the Alexandria database"}, "ground_state": {"method": "r²SCAN", "program": "our DFT code", "energy_above_hull_meV_per_atom": 0, "magnetic_order": "none"}, "notes_on_the_results": {"notes": ["Part of Y 4d lies far down, among the s bands, which pull its lower mark down to −9.2 eV, so that isn't given as a value.", "Within 1.5 eV of the Fermi level the density of states, per eV and atom and averaged over about 0.1 eV, is highest (0.77) at −1.05 eV. Within 1.5 eV of the Fermi level it is lowest (0.23) at the lower end of that range."]}, "run_times": {"this_property": ["Our DFT code, r²SCAN single point with density of states (22 atoms, 300 k-points, 1,296-point k-mesh for the density of states): 2.5 min on 16 vCPUs (AMD EPYC)."]}}